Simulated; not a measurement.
{"material": "amorphous Ti₃₅Si₃₃Nb₃₂ oxide", "nominal_atomic_percent": {"Nb": 10.13, "O": 68.35, "Si": 10.44, "Ti": 11.08}, "how_its_cells_were_made": "The learned potential PET-MAD-S 1.6 cooled 6 melts of about 99 atoms (starting temperature 3900 to 4300 K) at 86 to 94 K/ps, with its pressure corrected to DFT's, to 45% of their starting temperature, and then to 300 K in a few ps. VASP, in r²SCAN+rVV10 without spin, then relaxed each glass's atoms and volume at 0 K. Springs kept the hot anions from pairing. So fast a quench leaves more disorder than a real glass has, and the composition may really crystallise or unmix.", "cell": "Number 4 of 6. One cell's values scatter about the glass's.", "atoms_in_the_cell": {"Nb": 10, "O": 67, "Si": 10, "Ti": 11}, "structure": {"method": "A learned potential's quench, last relaxed in r²SCAN+rVV10 by our DFT code.", "cubic_cell_side_angstrom": 11.177, "positions_angstrom": {"Nb": [[6.17, 5.26, 1.2], [0.74, 0.89, 5.17], [9.93, 5.63, 1.54], [6.04, 1.12, 0.25], [0.31, 6.79, 9.4], [6.35, 10.15, 5.68], [8.96, 8.47, 10.51], [9.0, 0.11, 7.05], [3.64, 2.54, 1.68], [10.42, 10.71, 1.85]], "O": [[2.4, 3.84, 0.89], [4.81, 11.15, 6.12], [9.39, 9.98, 0.41], [3.2, 1.67, 7.45], [7.58, 0.6, 5.65], [9.8, 9.58, 3.18], [3.65, 3.83, 5.93], [8.8, 4.16, 6.11], [5.47, 6.99, 8.68], [9.66, 1.2, 1.89], [10.5, 5.53, 8.24], [9.28, 2.58, 9.97], [10.24, 1.19, 5.93], [8.01, 4.78, 1.54], [10.04, 9.79, 6.46], [3.45, 2.62, 3.57], [0.4, 0.85, 10.98], [6.16, 10.27, 3.82], [9.36, 8.05, 8.65], [11.01, 5.53, 11.12], [5.69, 4.72, 10.57], [5.25, 5.86, 6.26], [9.87, 0.21, 8.73], [7.36, 8.54, 2.31], [5.58, 8.5, 6.39], [2.91, 7.4, 3.37], [5.31, 11.16, 9.99], [0.82, 6.83, 4.83], [4.99, 1.17, 1.82], [3.14, 3.88, 9.05], [1.48, 2.63, 5.23], [7.1, 8.62, 10.05], [8.19, 2.03, 7.58], [11.01, 8.19, 10.5], [9.81, 6.83, 6.22], [6.79, 10.74, 1.13], [9.47, 6.66, 3.08], [2.72, 10.73, 10.55], [5.11, 3.92, 1.82], [10.26, 3.88, 2.03], [1.41, 4.75, 6.84], [7.64, 9.93, 7.32], [3.52, 10.3, 8.16], [1.94, 6.15, 9.94], [0.44, 0.35, 3.52], [0.69, 2.43, 8.43], [5.5, 3.73, 7.81], [4.37, 8.76, 10.14], [4.77, 9.17, 1.93], [0.97, 10.11, 1.31], [1.01, 7.48, 7.75], [5.71, 7.02, 0.31], [0.8, 6.15, 2.17], [7.38, 2.26, 0.97], [8.86, 6.96, 0.35], [4.43, 2.31, 10.94], [2.25, 4.88, 3.89], [6.21, 3.45, 5.36], [8.0, 4.45, 8.71], [2.36, 1.16, 1.45], [7.93, 8.66, 5.12], [3.24, 6.45, 0.97], [6.62, 2.29, 9.68], [2.09, 11.01, 6.0], [5.58, 6.33, 2.7], [7.52, 6.83, 7.13], [8.3, 2.63, 3.83]], "Si": [[6.23, 9.74, 2.26], [7.99, 2.85, 9.0], [5.67, 7.81, 10.07], [5.9, 7.07, 7.12], [3.4, 0.17, 6.95], [1.7, 0.1, 0.45], [2.7, 3.55, 4.63], [4.01, 10.26, 9.71], [5.18, 4.24, 6.34], [1.68, 6.37, 3.57]], "Ti": [[8.81, 5.4, 7.39], [4.93, 3.49, 9.55], [0.49, 6.26, 6.54], [8.96, 8.33, 6.82], [1.81, 5.48, 0.53], [2.19, 3.26, 7.72], [10.74, 1.6, 9.55], [8.63, 8.22, 3.51], [7.82, 2.67, 5.57], [8.71, 2.78, 2.1], [4.24, 7.42, 2.12]]}}, "density": {"method": "The volume that VASP's r²SCAN+rVV10 gave after the learned potential's quench.", "known_error": "It was 4% from the measured density (root mean square) in 45 oxide glasses and dense films.", "g_per_cm3": 3.34}, "thermal_conductivity": {"method": "Calculated by the harmonic theory of Allen and Feldman, in r²SCAN+rVV10 without spin, by our plane-wave PAW DFT code. That relaxed the cell's atoms again at its volume, to 0.003 eV/Å, and found its force constants by perturbation theory, at 500 eV and Γ. They were interpolated to 4×4×4 wavevectors, with the long-ranged forces of the Born charges. A mode's diffusivity sums its couplings to the others by the heat flux, and we gave that sum's delta function a Gaussian's standard deviation of 1.3 meV, which is four spacings of the lower half of the modes. The modes have Bose–Einstein statistics, and the structure is frozen at every temperature. Anharmonicity, the long free paths of sound waves, any electrons' heat and a film's interfaces are left out.", "known_error": "It usually reads low, and it failed its check on films. For about 55 bulk oxide glasses at room temperature, it gave a median 0.8 of the measured value, and 0.65 to 1.1 for eight in ten. About a quarter of those were measured as diffusivities, which we multiplied by our own heat capacities. For 19 oxide and nitride films the median was 0.8 too, but that range was 0.5 to 1.6, and it predicted the changes between one laboratory's films no better than assuming none. In–Zn and In–Ga–Zn oxides read 0.45 to 0.75, and no oxide of Hf or Zr could be checked. Other temperatures are nearly unchecked, and the cold values can be much lower still, as Si₃N₄'s was at 100 K.", "at_300_k_w_per_m_k": 0.814, "along_x_y_and_z_at_300_k_w_per_m_k": [0.875, 0.784, 0.784], "by_temperature_w_per_m_k": {"100 K": 0.421, "150 K": 0.573, "200 K": 0.678, "250 K": 0.756, "300 K": 0.814, "400 K": 0.893, "500 K": 0.942, "600 K": 0.972}}, "dielectric_response": {"method": "Perturbation theory in r²SCAN+rVV10 by our DFT code, on a shifted 2×2×2 mesh, with the ions' part from the harmonic modes at Γ. One soft mode can dominate that part in a cell.", "known_error": "These weren't themselves checked against measurements. In 356 oxide cells both constants were a median 2% above those of a method in VASP, whose static constant erred by about 25% against measured oxides. That one was 1.6 to 1.8 times too high for five of nine films with much La or Zr, and only 0.4 to 0.6 of the four highest measured constants, those of Nb₂O₅, SrTa₂O₆, LaLuO₃ and a bismuth borate.", "electronic_dielectric_constant": 3.7, "static_dielectric_constant": 12.4, "mean_born_charges_e": {"Nb": 5.76, "O": -2.23, "Si": 3.95, "Ti": 4.78}}, "run_times": ["r²SCAN+rVV10 relaxation, perturbation theory with a field and Allen–Feldman sums in our DFT code (98 atoms): 507 s on 16 vCPUs (AMD EPYC)."]}